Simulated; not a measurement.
{"formula": "SrMnGe3", "space_group": "P6_3/mmc", "property": "magnetic ground state among collinear orders", "method": {"name": "r²SCAN", "program": "dft", "known_error": "On metals of V to Ni other than oxides and halides in our tests, it told rightly whether a magnet has a net moment or is an antiferromagnet in 82 of 96, made strong magnets' net moments 14% too large on average, and gave moments to 13 of 22 that have no magnetic order. Its competing phases and elements may have used any of our builds. Put on one zero, their energies agreed within 0.13 meV per atom in nine of ten, but about one magnetic run in fifty ended in another state."}, "notes": ["The moments are spins alone, and a site's is that within a sphere whose radius is about 0.4 of its atom's shortest bond.", "The polarisation is averaged over about 0.1 eV.", "Moments that are too large can reverse the polarisation's sign, as they do in iron.", "In our tests r²SCAN made most magnetic metals' net moments too large, a few by over half. A weak moment can be several times too large, and even a large one may not be real."], "caution": "Some of these results are doubtful; see the notes after them.", "structure": {"cell": {"a": 6.211, "c": 5.935}, "sites": [["Sr", "2c", "1/3", "2/3", 0.25], ["Mn", "2a", 0, 0, 0], ["Ge", "6h", 0.8055, 0.611, 0.25]], "relaxed_in": "r²SCAN", "starting_structure": "a calculated one from the Alexandria database"}, "values": {"magnetic_order": "ferromagnetic", "kind_of_order_is_decided_in_this_method": true, "net_moment_μB_per_formula_unit": 2.63, "magnetisation_T": 0.31, "site_moments_μB": {"Sr": -0.03, "Mn": 3.12, "Ge": -0.09}, "spin_polarisation_at_fermi_level_percent": 7, "list_of_orders": [{"order": "parallel spins", "energy_meV_per_magnetic_atom": 0}, {"order": "spins opposed in none of the Mn–Mn pairs at 2.97 Å and 1/3 at 6.21 Å", "energy_meV_per_magnetic_atom": 24}, {"order": "spins opposed in half of the Mn–Mn pairs at 2.97 Å and none at 6.21 Å", "energy_meV_per_magnetic_atom": 34}, {"order": "spins opposed in none of the Mn–Mn pairs at 2.97 Å and 2/3 at 6.21 Å", "energy_meV_per_magnetic_atom": 58}, {"order": "spins opposed in all of the Mn–Mn pairs at 2.97 Å and 2/3 at 6.21 Å", "energy_meV_per_magnetic_atom": 67}]}, "ground_state": {"method": "r²SCAN", "program": "dft", "energy_above_hull_meV_per_atom": 93}, "notes_on_the_results": {"notes": ["By their coarse meshes of k-points, the list's energies can be several meV off.", "This is the lowest state found from seven collinear starts. The list's distances and energies, per Mn, are from rougher runs with fewer k-points, on the structure relaxed from parallel spins. With the two compared states relaxed and with the full k-points, the best other state (spins opposed in all of the pairs at 2.97 Å and 2/3 at 6.21 Å) lies 8.2 meV per Mn higher. The list leaves out further states, from +75 up.", "The best other state, which lay at +67 meV per Mn in the rougher runs, has relaxed into a structure that differs from the ground state's by a strain of up to 2.7% and shifts of up to 0.05 Å. A start with parallel spins that is relaxed from there reaches no clearly lower form."]}}